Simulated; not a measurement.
{"formula": "Y4Mg3Cu", "space_group": "P4/mmm", "property": "relaxed structure and formation energy", "method": {"name": "r²SCAN", "program": "dft", "known_error": "On alloys and other crystals with few anions or none in our tests, it missed measured formation enthalpies by 0.05 eV per atom and volumes by 1.5% on average. Its competing phases and elements may have used any of our builds. Put on one zero, their energies agreed within 0.13 meV per atom in nine of ten, but about one magnetic run in fifty ended in another state."}, "notes": ["A learned potential took the relaxation's first steps, and DFT finished it. No distortion of lower symmetry was looked for, except any that an order of spins or orbitals brings, so the crystal may be unstable against one.", "The hull is built from a list of measured and predicted phases of these elements, in the same method. Most of those were relaxed by a learned potential and then loosely by DFT, which in a few left the potential's cell as it was.", "In our tests the cohesive energies of 22 transition metals missed by 0.4 eV per atom on average, and a compound carries its elements' errors in proportion.", "The states at the Fermi level are averaged over about 0.1 eV.", "A label such as Y1 counts that element's sites, in the structure's order.", "The formation energy is relative to hcp Y (ferromagnetic in r²SCAN, unlike the real metal; the moments lower that metal by about 40 meV per Y atom), hcp Mg and fcc Cu.", "Our list of phases has no other structure of this formula, so none was compared."], "caution": "Some of these results are doubtful; see the notes after them.", "structure": {"cell": {"a": 3.639, "c": 15.637}, "sites": [["Y", "2g", 0, 0, 0.1308], ["Y", "2g", 0, 0, 0.3952], ["Mg", "1c", 0.5, 0.5, 0], ["Mg", "2h", 0.5, 0.5, 0.2599], ["Cu", "1d", 0.5, 0.5, 0.5]], "relaxed_in": "r²SCAN", "before_relaxation": {"source": "a calculated one from the Alexandria database", "space_group": "P4/mmm", "cell": {"a": 3.654, "c": 15.452}, "sites": [["Y", "2g", 0, 0, 0.1309], ["Y", "2g", 0, 0, 0.3929], ["Mg", "1c", 0.5, 0.5, 0], ["Mg", "2h", 0.5, 0.5, 0.2594], ["Cu", "1d", 0.5, 0.5, 0.5]]}}, "values": {"formation_energy_eV_per_atom": -0.122, "energy_above_hull_meV_per_atom": 23, "cohesive_energy_eV_per_atom": 3.31, "band_gap_eV": 0.0, "states_at_fermi_level_per_eV_per_atom": 0.73, "unenhanced_sommerfeld_coefficient_mJ_per_K2_per_mol_of_atoms": 1.73, "density_g_per_cm3": 3.95, "volume_Å3_per_atom": 25.89, "magnetic_order": "antiferromagnetic", "kind_of_order_is_decided_in_this_method": false, "net_moment_μB_per_formula_unit": 0.0, "dimensions_of_bonding": 3, "is_polar": false, "nearest_neighbours_Å": {"Y–Cu": 3.05, "Y–Mg": 3.27}, "neighbours": {"Y1": "8 Mg (4 at 3.27 and 4 at 3.29 Å) and 4 Y at 3.64 Å", "Y2": "4 Cu at 3.05 Å, 5 Y (1 at 3.28 and 4 at 3.64 Å) and 4 Mg at 3.33 Å", "Mg1": "8 Y at 3.29 Å and 4 Mg at 3.64 Å", "Mg2": "8 Y (4 at 3.27 and 4 at 3.33 Å) and 4 Mg at 3.64 Å", "Cu": "8 Y at 3.05 Å [cube]"}, "shortest_distances_of_other_pairs_Å": {"Cu–Cu": 3.64, "Mg–Cu": 3.75}, "lowest_mixture_of_other_formulas": [{"formula": "YMg", "space_group": "Pm-3m", "share_of_atoms": 0.75, "formation_energy_eV_per_atom": -0.112, "structure_is_from": "the Materials Project"}, {"formula": "YCu", "space_group": "Pnma", "share_of_atoms": 0.25, "formation_energy_eV_per_atom": -0.242, "structure_is_from": "the Materials Project"}], "energy_above_that_mixture_meV_per_atom": 23}, "notes_on_the_results": {"notes": ["The relaxed crystal is itself among the listed phases, one from Alexandria.", "The magnetic order is undecided, since the lowest states are too close to rank with confidence. Only some starts reach its moments, and DFT often gives such a metal moments that the real one lacks, so this one's may not be real."]}, "run_times": {"relaxation_and_ground_state": ["The learned potential PET-MAD, first guess at the structure, which DFT may not use (8 atoms): 18 s on 4 vCPUs (AMD EPYC).", "r²SCAN single point, 16 runs: from 12 s (8 atoms, 50 k-points, spin-polarised) to 60 s (16 atoms, 100 k-points, spin-polarised, light settings) on 4 vCPUs (AMD EPYC), summing to 7.5 min.", "r²SCAN single point, 4 runs (16 atoms, 128 k-points, spin-polarised, light settings): 21 to 26 s each on 16 vCPUs (AMD EPYC), summing to 97 s.", "r²SCAN relaxation (8 atoms, 196 k-points, spin-polarised, 4 steps): 11 s on 16 vCPUs (AMD EPYC).", "r²SCAN single point with band energies (8 atoms, 484 k-points, bands at 123 k-points, spin-polarised): 21 s on 16 vCPUs (AMD EPYC).", "Together these used 65 vCPU-minutes."]}}